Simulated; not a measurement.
{"formula": "CrH", "space_group": "P6_3/mmc", "property": "stiffness", "units": {"bulk modulus": "GPa", "isotropic shear modulus": "GPa", "isotropic Young's modulus": "GPa", "elastic constant C₁₁": "GPa", "elastic constant C₁₂": "GPa", "elastic constant C₁₃": "GPa", "elastic constant C₃₃": "GPa", "elastic constant C₄₄": "GPa", "elastic constant C₆₆": "GPa"}, "notes": ["The starting structure is a calculated one from the Alexandria database, with 4 atoms in the primitive cell.", "The ground states with a U are in PBE+U (U = 2.8 eV on Cr).", "Each ground state has the lowest of a few collinear magnetic orders, which needn't be the real crystal's.", "A method without structure_from relaxed the crystal itself. Its time sums all of its runs on this crystal, with any search of magnetic orders. A method with structure_from starts from that ground state, whose runs its time leaves out, and so does one with relaxed_again_from, which then relaxes the crystal by its own method. Runs on elements and free atoms, which many crystals share, are mostly left out too. Machines differ, so like runs' times can differ severalfold. K-points are counted before symmetry."], "notes_on_several_methods": [{"methods": ["B3LYP", "PBE0", "r²SCAN0", "r²SCANh"], "note": "With unscreened exchange a metal's shear constants may be further off."}, {"methods": ["B3LYP", "HSE06", "HSE06+D3", "HSEsol", "PBE0", "r²SCAN0", "r²SCANh"], "note": "Those differ slightly, which adds to the error of any difference between the runs, and can by itself fail a check."}], "calculated": {"the local density approximation": [{"method": "LDA", "program": "our DFT code", "structure_from": "LDA", "calculation": "small strains", "values": {"bulk modulus": 287, "isotropic shear modulus": 180, "isotropic Young's modulus": 448, "isotropic Poisson's ratio": 0.24, "elastic constant C₁₁": 495, "elastic constant C₁₂": 194, "elastic constant C₁₃": 168, "elastic constant C₃₃": 534, "elastic constant C₄₄": 216, "elastic constant C₆₆": 150}, "vCPU_hours": 0.12, "longest_run": "Our DFT code, LDA relaxation in a fixed cell for the elastic constants (4 atoms, 13,328 k-points, 3 steps): 15 s on 16 vCPUs (AMD EPYC)"}], "GGAs": [{"method": "AM05", "program": "VASP 6.6.1", "structure_from": "AM05", "calculation": "small strains", "values": {"bulk modulus": 270, "isotropic shear modulus": 177, "isotropic Young's modulus": 436, "isotropic Poisson's ratio": 0.231, "elastic constant C₁₁": 473, "elastic constant C₁₂": 179, "elastic constant C₁₃": 153, "elastic constant C₃₃": 513, "elastic constant C₄₄": 213, "elastic constant C₆₆": 147}}, {"method": "BLYP", "program": "our DFT code", "structure_from": "BLYP", "calculation": "small strains", "values": {"bulk modulus": 225, "isotropic shear modulus": 133, "isotropic Young's modulus": 334, "isotropic Poisson's ratio": 0.253, "elastic constant C₁₁": 382, "elastic constant C₁₂": 157, "elastic constant C₁₃": 134, "elastic constant C₃₃": 411, "elastic constant C₄₄": 155, "elastic constant C₆₆": 112}, "vCPU_hours": 0.28, "longest_run": "Our DFT code, BLYP relaxation in a fixed cell for the elastic constants (4 atoms, 12,393 k-points, 3 steps): 43 s on 16 vCPUs (AMD EPYC)"}, {"method": "PBE", "program": "our DFT code", "structure_from": "PBE", "calculation": "small strains", "values": {"bulk modulus": 249, "isotropic shear modulus": 160, "isotropic Young's modulus": 395, "isotropic Poisson's ratio": 0.236, "elastic constant C₁₁": 434, "elastic constant C₁₂": 167, "elastic constant C₁₃": 142, "elastic constant C₃₃": 470, "elastic constant C₄₄": 190, "elastic constant C₆₆": 134}, "vCPU_hours": 0.22, "longest_run": "Our DFT code, PBE relaxation in a fixed cell for the elastic constants (4 atoms, 12,393 k-points, 3 steps): 39 s on 16 vCPUs (Intel Xeon)"}, {"method": "PBEsol", "program": "our DFT code", "structure_from": "PBEsol", "calculation": "small strains", "values": {"bulk modulus": 271, "isotropic shear modulus": 174, "isotropic Young's modulus": 430, "isotropic Poisson's ratio": 0.235, "elastic constant C₁₁": 472, "elastic constant C₁₂": 182, "elastic constant C₁₃": 155, "elastic constant C₃₃": 510, "elastic constant C₄₄": 208, "elastic constant C₆₆": 145}, "vCPU_hours": 0.097, "longest_run": "Our DFT code, PBEsol relaxation in a fixed cell for the elastic constants (4 atoms, 13,328 k-points, 3 steps): 10 s on 16 vCPUs (AMD EPYC)"}, {"method": "revPBE", "program": "our DFT code", "structure_from": "revPBE", "calculation": "small strains", "values": {"bulk modulus": 239, "isotropic shear modulus": 155, "isotropic Young's modulus": 382, "isotropic Poisson's ratio": 0.234, "elastic constant C₁₁": 419, "elastic constant C₁₂": 160, "elastic constant C₁₃": 135, "elastic constant C₃₃": 454, "elastic constant C₄₄": 184, "elastic constant C₆₆": 129}, "vCPU_hours": 0.097, "longest_run": "Our DFT code, revPBE relaxation in a fixed cell for the elastic constants (4 atoms, 12,393 k-points, 3 steps): 10 s on 16 vCPUs (AMD EPYC)"}, {"method": "RPBE", "program": "our DFT code", "structure_from": "RPBE", "calculation": "small strains", "values": {"bulk modulus": 236, "isotropic shear modulus": 153, "isotropic Young's modulus": 378, "isotropic Poisson's ratio": 0.233, "elastic constant C₁₁": 413, "elastic constant C₁₂": 158, "elastic constant C₁₃": 133, "elastic constant C₃₃": 448, "elastic constant C₄₄": 182, "elastic constant C₆₆": 128}, "vCPU_hours": 0.2, "longest_run": "Our DFT code, RPBE relaxation in a fixed cell for the elastic constants (4 atoms, 12,393 k-points, 3 steps): 30 s on 16 vCPUs (Intel Xeon)"}], "GGAs with dispersion forces": [{"method": "BEEF-vdW", "program": "VASP 6.6.1", "structure_from": "BEEF-vdW", "calculation": "small strains", "values": {"bulk modulus": 244, "isotropic shear modulus": 157, "isotropic Young's modulus": 388, "isotropic Poisson's ratio": 0.235, "elastic constant C₁₁": 427, "elastic constant C₁₂": 163, "elastic constant C₁₃": 139, "elastic constant C₃₃": 459, "elastic constant C₄₄": 186, "elastic constant C₆₆": 132}}, {"method": "optB86b-vdW", "program": "VASP 6.6.1", "structure_from": "optB86b-vdW", "calculation": "small strains", "values": {"bulk modulus": 258, "isotropic shear modulus": 162, "isotropic Young's modulus": 402, "isotropic Poisson's ratio": 0.24, "elastic constant C₁₁": 445, "elastic constant C₁₂": 174, "elastic constant C₁₃": 150, "elastic constant C₃₃": 481, "elastic constant C₄₄": 194, "elastic constant C₆₆": 135}}, {"method": "optB88-vdW", "program": "VASP 6.6.1", "structure_from": "optB88-vdW", "calculation": "small strains", "values": {"bulk modulus": 248, "isotropic shear modulus": 151, "isotropic Young's modulus": 377, "isotropic Poisson's ratio": 0.247, "elastic constant C₁₁": 424, "elastic constant C₁₂": 171, "elastic constant C₁₃": 147, "elastic constant C₃₃": 456, "elastic constant C₄₄": 180, "elastic constant C₆₆": 127}}, {"method": "PBE+D3", "program": "our DFT code", "structure_from": "PBE+D3", "calculation": "small strains", "values": {"bulk modulus": 267, "isotropic shear modulus": 174, "isotropic Young's modulus": 429, "isotropic Poisson's ratio": 0.232, "elastic constant C₁₁": 469, "elastic constant C₁₂": 177, "elastic constant C₁₃": 151, "elastic constant C₃₃": 506, "elastic constant C₄₄": 207, "elastic constant C₆₆": 146}, "vCPU_hours": 0.13, "longest_run": "Our DFT code, PBE+D3 relaxation in a fixed cell for the elastic constants (4 atoms, 13,328 k-points, 3 steps): 17 s on 16 vCPUs (AMD EPYC)"}, {"method": "rev-vdW-DF2", "program": "VASP 6.6.1", "structure_from": "rev-vdW-DF2", "calculation": "small strains", "values": {"bulk modulus": 256, "isotropic shear modulus": 161, "isotropic Young's modulus": 400, "isotropic Poisson's ratio": 0.24, "elastic constant C₁₁": 442, "elastic constant C₁₂": 173, "elastic constant C₁₃": 149, "elastic constant C₃₃": 477, "elastic constant C₄₄": 192, "elastic constant C₆₆": 135}}, {"method": "revPBE+D3", "program": "our DFT code", "structure_from": "revPBE+D3", "calculation": "small strains", "values": {"bulk modulus": 274, "isotropic shear modulus": 184, "isotropic Young's modulus": 451, "isotropic Poisson's ratio": 0.226, "elastic constant C₁₁": 487, "elastic constant C₁₂": 178, "elastic constant C₁₃": 152, "elastic constant C₃₃": 526, "elastic constant C₄₄": 218, "elastic constant C₆₆": 154}, "vCPU_hours": 0.39, "longest_run": "Our DFT code, revPBE+D3 relaxation in a fixed cell for the elastic constants (4 atoms, 13,328 k-points, 3 steps): 45 s on 16 vCPUs (Intel Xeon)"}, {"method": "rVV10", "program": "VASP 6.6.1", "structure_from": "rVV10", "calculation": "small strains", "values": {"bulk modulus": 245, "isotropic shear modulus": 157, "isotropic Young's modulus": 387, "isotropic Poisson's ratio": 0.236, "elastic constant C₁₁": 427, "elastic constant C₁₂": 164, "elastic constant C₁₃": 141, "elastic constant C₃₃": 458, "elastic constant C₄₄": 186, "elastic constant C₆₆": 132}}, {"method": "vdW-DF-cx", "program": "VASP 6.6.1", "structure_from": "vdW-DF-cx", "calculation": "small strains", "values": {"bulk modulus": 265, "isotropic shear modulus": 168, "isotropic Young's modulus": 416, "isotropic Poisson's ratio": 0.238, "elastic constant C₁₁": 458, "elastic constant C₁₂": 179, "elastic constant C₁₃": 154, "elastic constant C₃₃": 494, "elastic constant C₄₄": 201, "elastic constant C₆₆": 140}}, {"method": "vdW-DF2", "program": "VASP 6.6.1", "structure_from": "vdW-DF2", "calculation": "small strains", "values": {"bulk modulus": 215, "isotropic shear modulus": 130, "isotropic Young's modulus": 325, "isotropic Poisson's ratio": 0.249, "elastic constant C₁₁": 369, "elastic constant C₁₂": 148, "elastic constant C₁₃": 128, "elastic constant C₃₃": 394, "elastic constant C₄₄": 152, "elastic constant C₆₆": 111}}, {"method": "vdW-DF3-opt2", "program": "VASP 6.6.1", "structure_from": "vdW-DF3-opt2", "calculation": "small strains", "values": {"bulk modulus": 258, "isotropic shear modulus": 162, "isotropic Young's modulus": 403, "isotropic Poisson's ratio": 0.24, "elastic constant C₁₁": 446, "elastic constant C₁₂": 175, "elastic constant C₁₃": 151, "elastic constant C₃₃": 482, "elastic constant C₄₄": 194, "elastic constant C₆₆": 136}}], "meta-GGAs": [{"method": "LAK", "program": "VASP 6.6.1", "structure_from": "LAK", "calculation": "small strains", "magnetic_order_of_its_ground_state": "antiferromagnetic", "values": {"bulk modulus": 66.0, "isotropic shear modulus": 84.1, "isotropic Young's modulus": 177, "elastic constant C₁₁": 173, "elastic constant C₁₂": -2.7, "elastic constant C₁₃": 23.5, "elastic constant C₃₃": 159, "elastic constant C₄₄": 91.3, "elastic constant C₆₆": 87.9}}, {"method": "OFR2", "program": "VASP 6.6.1", "structure_from": "OFR2", "calculation": "small strains", "values": {"bulk modulus": 270, "isotropic shear modulus": 165, "isotropic Young's modulus": 410, "isotropic Poisson's ratio": 0.247, "elastic constant C₁₁": 458, "elastic constant C₁₂": 188, "elastic constant C₁₃": 160, "elastic constant C₃₃": 497, "elastic constant C₄₄": 199, "elastic constant C₆₆": 135}}, {"method": "revTPSS", "program": "VASP 6.6.1", "structure_from": "revTPSS", "calculation": "small strains", "values": {"bulk modulus": 266, "isotropic shear modulus": 168, "isotropic Young's modulus": 417, "isotropic Poisson's ratio": 0.239, "elastic constant C₁₁": 461, "elastic constant C₁₂": 178, "elastic constant C₁₃": 156, "elastic constant C₃₃": 492, "elastic constant C₄₄": 201, "elastic constant C₆₆": 141}}, {"method": "r²SCAN", "program": "our DFT code", "structure_from": "r²SCAN", "calculation": "small strains", "magnetic_order_of_its_ground_state": "antiferromagnetic", "values": {"bulk modulus": 83.9, "isotropic shear modulus": 93.3, "isotropic Young's modulus": 204, "isotropic Poisson's ratio": 0.0945, "elastic constant C₁₁": 206, "elastic constant C₁₂": 4.4, "elastic constant C₁₃": 34.6, "elastic constant C₃₃": 197, "elastic constant C₄₄": 109, "elastic constant C₆₆": 101}, "vCPU_hours": 3.8, "longest_run": "Our DFT code, r²SCAN relaxation in a fixed cell for the elastic constants (8 atoms, 5,040 k-points, spin-polarised, 3 steps): 3.7 min on 16 vCPUs (Intel Xeon)"}, {"method": "r²SCAN", "program": "VASP 6.6.1", "structure_from": "r²SCAN", "calculation": "small strains", "magnetic_order_of_its_ground_state": "antiferromagnetic", "values": {"bulk modulus": 83.4, "isotropic shear modulus": 93.1, "isotropic Young's modulus": 204, "isotropic Poisson's ratio": 0.093, "elastic constant C₁₁": 206, "elastic constant C₁₂": 4.1, "elastic constant C₁₃": 33.8, "elastic constant C₃₃": 196, "elastic constant C₄₄": 109, "elastic constant C₆₆": 101}}, {"method": "r²SCAN+D3", "program": "our DFT code", "structure_from": "r²SCAN+D3", "calculation": "small strains", "magnetic_order_of_its_ground_state": "antiferromagnetic", "values": {"bulk modulus": 95.3, "isotropic shear modulus": 100.0, "isotropic Young's modulus": 222, "isotropic Poisson's ratio": 0.111, "elastic constant C₁₁": 227, "elastic constant C₁₂": 11.4, "elastic constant C₁₃": 42.0, "elastic constant C₃₃": 214, "elastic constant C₄₄": 118, "elastic constant C₆₆": 108}, "vCPU_hours": 3.8, "longest_run": "Our DFT code, r²SCAN+D3 relaxation in a fixed cell for the elastic constants (8 atoms, 5,040 k-points, spin-polarised, 3 steps): 4.9 min on 16 vCPUs (AMD EPYC)"}, {"method": "r²SCAN+D4", "program": "our DFT code", "structure_from": "r²SCAN+D4", "calculation": "small strains", "magnetic_order_of_its_ground_state": "antiferromagnetic", "values": {"bulk modulus": 89.1, "isotropic shear modulus": 96.4, "isotropic Young's modulus": 213, "isotropic Poisson's ratio": 0.102, "elastic constant C₁₁": 217, "elastic constant C₁₂": 7.9, "elastic constant C₁₃": 37.8, "elastic constant C₃₃": 203, "elastic constant C₄₄": 114, "elastic constant C₆₆": 104}, "vCPU_hours": 3.5, "longest_run": "Our DFT code, r²SCAN+D4 relaxation in a fixed cell for the elastic constants (8 atoms, 5,040 k-points, spin-polarised, 3 steps): 4.9 min on 16 vCPUs (AMD EPYC)"}, {"method": "r²SCAN+rVV10", "program": "our DFT code", "structure_from": "r²SCAN+rVV10", "calculation": "small strains", "magnetic_order_of_its_ground_state": "antiferromagnetic", "values": {"bulk modulus": 92.2, "isotropic shear modulus": 97.4, "isotropic Young's modulus": 216, "isotropic Poisson's ratio": 0.11, "elastic constant C₁₁": 221, "elastic constant C₁₂": 10.4, "elastic constant C₁₃": 40.3, "elastic constant C₃₃": 207, "elastic constant C₄₄": 115, "elastic constant C₆₆": 105}, "vCPU_hours": 3.0, "longest_run": "Our DFT code, r²SCAN+rVV10 relaxation in a fixed cell for the elastic constants (8 atoms, 5,040 k-points, spin-polarised, 3 steps): 3.1 min on 16 vCPUs (AMD EPYC)"}, {"method": "SCAN", "program": "VASP 6.6.1", "structure_from": "SCAN", "calculation": "small strains", "magnetic_order_of_its_ground_state": "antiferromagnetic", "values": {"bulk modulus": 96.1, "isotropic shear modulus": 99.7, "isotropic Young's modulus": 222, "isotropic Poisson's ratio": 0.114, "elastic constant C₁₁": 229, "elastic constant C₁₂": 13.8, "elastic constant C₁₃": 42.6, "elastic constant C₃₃": 212, "elastic constant C₄₄": 119, "elastic constant C₆₆": 107}}], "functionals with a Hubbard U": [{"method": "PBE+U", "program": "our DFT code", "structure_from": "PBE+U", "calculation": "small strains", "magnetic_order_of_its_ground_state": "antiferromagnetic", "values": {"bulk modulus": 73.3, "isotropic shear modulus": 47.3, "isotropic Young's modulus": 117, "isotropic Poisson's ratio": 0.235, "elastic constant C₁₁": 152, "elastic constant C₁₂": 48.5, "elastic constant C₁₃": 33.0, "elastic constant C₃₃": 132, "elastic constant C₄₄": 40.2, "elastic constant C₆₆": 51.5}, "vCPU_hours": 2.0, "longest_run": "Our DFT code, PBE+U relaxation in a fixed cell for the elastic constants (8 atoms, 4,186 k-points, spin-polarised, 3 steps): 84 s on 16 vCPUs (AMD EPYC)"}], "hybrid functionals": [{"method": "B3LYP", "program": "our DFT code", "structure_from": "B3LYP", "calculation": "small strains in a hybrid", "magnetic_order_of_its_ground_state": "antiferromagnetic", "values": {"bulk modulus": 84.8, "isotropic shear modulus": 59.1, "isotropic Young's modulus": 144, "isotropic Poisson's ratio": 0.217, "elastic constant C₁₁": 184, "elastic constant C₁₂": 51.1, "elastic constant C₁₃": 39.1, "elastic constant C₃₃": 143, "elastic constant C₄₄": 51.8, "elastic constant C₆₆": 66.7}, "vCPU_hours": 30, "longest_run": "Our DFT code, B3LYP relaxation in a fixed cell for the elastic constants (8 atoms, 250 k-points, spin-polarised, 6 steps): 16 min on 16 vCPUs (AMD EPYC)", "notes_on_the_results": {"notes": ["Our DFT code strained the relaxed crystal in B3LYP. Its largest moment is 3.05 μB. Its stresses are corrected for a coarse k-mesh by runs of r²SCAN.", "With 300 k-points on the coarse mesh in place of 250, the bulk and shear moduli are 84.8 and 54.7 GPa, and single strains' stiffnesses move by up to 3%."]}}, {"method": "HSE06", "program": "our DFT code", "structure_from": "HSE06", "calculation": "small strains in HSE06", "magnetic_order_of_its_ground_state": "antiferromagnetic", "values": {"bulk modulus": 96.3, "isotropic shear modulus": 71.7, "isotropic Young's modulus": 172, "isotropic Poisson's ratio": 0.202, "elastic constant C₁₁": 212, "elastic constant C₁₂": 53.1, "elastic constant C₁₃": 44.1, "elastic constant C₃₃": 167, "elastic constant C₄₄": 65.7, "elastic constant C₆₆": 79.4}, "vCPU_hours": 18, "longest_run": "Our DFT code, HSE06 single point for the elastic constants (8 atoms, 300 k-points, spin-polarised): 9.3 min on 16 vCPUs (AMD EPYC)", "notes_on_the_results": {"notes": ["Our DFT code strained the relaxed crystal in HSE06. Its largest moment is 3.10 μB. Its stresses are corrected for a coarse k-mesh by runs of r²SCAN.", "With 300 k-points on the coarse mesh in place of 250, the bulk and shear moduli are 96.5 and 68.5 GPa, and single strains' stiffnesses move by up to 1%."]}}, {"method": "HSE06+D3", "program": "our DFT code", "structure_from": "HSE06+D3", "calculation": "small strains in HSE06", "magnetic_order_of_its_ground_state": "antiferromagnetic", "values": {"bulk modulus": 90.9, "isotropic shear modulus": 84.5, "isotropic Young's modulus": 193, "isotropic Poisson's ratio": 0.145, "elastic constant C₁₁": 213, "elastic constant C₁₂": 29.2, "elastic constant C₁₃": 37.9, "elastic constant C₃₃": 183, "elastic constant C₄₄": 81.9, "elastic constant C₆₆": 91.9}, "vCPU_hours": 32, "longest_run": "Our DFT code, HSE06+D3 relaxation in a fixed cell for the elastic constants (8 atoms, 250 k-points, spin-polarised, 4 steps): 12 min on 16 vCPUs (AMD EPYC)", "notes_on_the_results": {"notes": ["Our DFT code strained the relaxed crystal in HSE06+D3. Its largest moment is 2.99 μB. Its stresses are corrected for a coarse k-mesh by runs of r²SCAN+rVV10.", "With 300 k-points on the coarse mesh in place of 250, the bulk and shear moduli are 91.6 and 80.6 GPa, and single strains' stiffnesses move by up to 2%."]}}, {"method": "HSEsol", "program": "our DFT code", "structure_from": "HSEsol", "calculation": "small strains in a hybrid", "magnetic_order_of_its_ground_state": "antiferromagnetic", "values": {"bulk modulus": 99.5, "isotropic shear modulus": 79.7, "isotropic Young's modulus": 189, "isotropic Poisson's ratio": 0.184, "elastic constant C₁₁": 220, "elastic constant C₁₂": 46.8, "elastic constant C₁₃": 46.7, "elastic constant C₃₃": 179, "elastic constant C₄₄": 76.8, "elastic constant C₆₆": 86.5}, "vCPU_hours": 26, "longest_run": "Our DFT code, r²SCAN relaxation in a fixed cell for the elastic constants (8 atoms, 5,040 k-points, spin-polarised, 5 steps): 8.2 min on 16 vCPUs (Intel Xeon)", "notes_on_the_results": {"notes": ["Our DFT code strained the relaxed crystal in HSEsol. Its largest moment is 3.00 μB. Its stresses are corrected for a coarse k-mesh by runs of r²SCAN.", "With 300 k-points on the coarse mesh in place of 250, the bulk and shear moduli are 101 and 76.0 GPa, and single strains' stiffnesses move by up to 2%."]}}, {"method": "PBE0", "program": "our DFT code", "structure_from": "PBE0", "calculation": "small strains in a hybrid", "magnetic_order_of_its_ground_state": "antiferromagnetic", "notes": ["Our DFT code strained the relaxed crystal in PBE0. Its largest moment is 3.09 μB. Its stresses are corrected for a coarse k-mesh by runs of r²SCAN."], "values": {"bulk modulus": 95.7, "isotropic shear modulus": 72.9, "isotropic Young's modulus": 174, "isotropic Poisson's ratio": 0.196, "elastic constant C₁₁": 213, "elastic constant C₁₂": 52.0, "elastic constant C₁₃": 42.9, "elastic constant C₃₃": 167, "elastic constant C₄₄": 67.0, "elastic constant C₆₆": 80.4}, "vCPU_hours": 42, "longest_run": "Our DFT code, PBE0 relaxation in a fixed cell for the elastic constants (8 atoms, 250 k-points, spin-polarised, 5 steps): 32 min on 16 vCPUs (Intel Xeon)", "notes_on_the_results": {"notes": ["With 300 k-points on the coarse mesh in place of 250, the bulk and shear moduli are 97.1 and 69.6 GPa, and single strains' stiffnesses move by up to 3%."]}}, {"method": "r²SCAN0", "program": "our DFT code", "structure_from": "r²SCAN0", "calculation": "small strains in a hybrid", "magnetic_order_of_its_ground_state": "antiferromagnetic", "values": {"bulk modulus": 90.7, "isotropic shear modulus": 67.6, "isotropic Young's modulus": 162, "isotropic Poisson's ratio": 0.201, "elastic constant C₁₁": 202, "elastic constant C₁₂": 52.2, "elastic constant C₁₃": 38.5, "elastic constant C₃₃": 160, "elastic constant C₄₄": 60.0, "elastic constant C₆₆": 75.2}, "vCPU_hours": 19, "longest_run": "Our DFT code, r²SCAN0 relaxation in a fixed cell for the elastic constants (8 atoms, 225 k-points, spin-polarised, 4 steps): 13 min on 16 vCPUs (Intel Xeon)", "notes_on_the_results": {"notes": ["Our DFT code strained the relaxed crystal in r²SCAN0. Its largest moment is 3.24 μB. Its stresses are corrected for a coarse k-mesh by runs of r²SCAN.", "With 250 k-points on the coarse mesh in place of 225, the bulk and shear moduli are 93.3 and 66.7 GPa, and single strains' stiffnesses move by up to 7%."]}}, {"method": "r²SCANh", "program": "our DFT code", "structure_from": "r²SCANh", "calculation": "small strains in a hybrid", "magnetic_order_of_its_ground_state": "antiferromagnetic", "values": {"bulk modulus": 101, "isotropic shear modulus": 78.8, "isotropic Young's modulus": 188, "isotropic Poisson's ratio": 0.191, "elastic constant C₁₁": 221, "elastic constant C₁₂": 52.5, "elastic constant C₁₃": 49.1, "elastic constant C₃₃": 175, "elastic constant C₄₄": 78.0, "elastic constant C₆₆": 84.1}, "vCPU_hours": 34, "longest_run": "Our DFT code, r²SCANh relaxation in a fixed cell for the elastic constants (8 atoms, 250 k-points, spin-polarised, 4 steps): 31 min on 16 vCPUs (Intel Xeon)", "notes_on_the_results": {"notes": ["Our DFT code strained the relaxed crystal in r²SCANh. Its largest moment is 2.95 μB. Its stresses are corrected for a coarse k-mesh by runs of r²SCAN.", "With 300 k-points on the coarse mesh in place of 250, the bulk and shear moduli are 103 and 75.1 GPa, and single strains' stiffnesses move by up to 2%."]}}]}, "without_a_value": [{"methods": ["AFQMC on the volume, on r²SCAN in our DFT code"], "why": "Our set-up doesn't run it: As it's set up here, AFQMC walks closed shells at one k-point, so it takes only an insulator without moments, and this crystal isn't one."}, {"methods": ["quasi-harmonic phonons (functional: r2SCAN), on r²SCAN in our DFT code", "quasi-harmonic phonons (functional: PBEsol), on r²SCAN in our DFT code", "quasi-harmonic phonons in a learned potential (potential: PET-OMat), on r²SCAN in our DFT code"], "why": "It ran, and gave no value of this that we count."}, {"methods": ["quasi-harmonic phonons in a learned potential (potential: PET-MAD), on r²SCAN in our DFT code"], "why": "Our set-up doesn't run it: PET-MAD learned from calculations without spin."}, {"methods": ["quasi-harmonic phonons in a learned potential (potential: PET-OMAD), on r²SCAN in our DFT code"], "why": "Our set-up doesn't run it: PET-OMAD learned from calculations without spin."}, {"methods": ["the RPA on the bulk modulus, on r²SCAN in our DFT code"], "why": "Our set-up doesn't run it: As it's set up here, it takes no magnet with little or no gap. In our tests two programs' moduli differed by 10% for Ni and for FePt, and by 20% for Fe. That goes by its ground state in r²SCAN, and not by the real crystal."}, {"methods": ["small strains, on MS2 in VASP"], "why": "It ran, and gave no value of this that we count. Its report says: Stiffness: no result. A strained cell's calculation didn't finish."}], "notes_on_the_results": {"notes_on_several_methods": [{"methods": ["r²SCAN", "r²SCAN+D3", "r²SCAN+D4", "r²SCAN+rVV10", "SCAN"], "note": "The moduli are worked out from a single magnetic domain's constants, which have less symmetry than the printed average."}]}}